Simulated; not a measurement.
{"material": "HfO2 with N on 3.12% of the anion sites and compensating vacancies on 1.56% of the O sites, as a (111) film at 0% biaxial strain", "series": ["Fluorite oxides with 2 N on anion sites and 1 anion vacancy, in a cell of 32 formula units, as a (111) film at 0% strain: the host changes", "HfO2 with 2 N on anion sites and 1 anion vacancy, in a cell of 32 formula units, as a (111) film: the strain changes"], "method": "Plane-wave PAW DFT in our DFT code, with static nuclei, in a neutral periodic cell of 32 formula units, Hf32O61N2. Structures were searched with the learned potential PET-MAD, which also proposed the steps, and relaxed on r²SCAN+rVV10's forces at the k-point (¼, ¼, ¼). Values in r²SCAN, PBEsol and LDA are each relaxed again in that functional, on its own lattice, and HSE06's are single points on the r²SCAN+rVV10 structures. Energies, gaps and charges are taken on four k-points that include Γ, after a search for lower electronic states, which also tries spin in the main method, and in the others if the gap is narrow. A gap is between the last filled and the first empty level there, a defect's included. The smooth cutoff is centred at 570 eV, or 510 eV in HSE06. The film is a bulk cell with no surfaces, whose plane is held at this strain from the same composition's stress-free polar phase (positive is tensile). It can stretch and shear out of that plane. The polar phase's long axis is a, its polar and spacer layers alternate along b, and its polar axis is c. Space groups are those of the pure oxides. Each phase was tested for a plateau by relaxing its atoms further, towards 0.001 eV/Å, and then its cell if they moved, and any fall of over 0.5 meV per formula unit was kept. Coordinations are Hoppe's effective ones, with their weighted bond lengths. PET-MAD tried each compensating vacancy or guest anion on each site in turn, separately in each stress-free phase. The search for the tetragonal phase leans against forms in which Hf and Zr lose their eighth bond, and of two searches for a sevenfold phase, one that keeps it whole is preferred to one that half collapses. Each rival phase is clamped to the same plane, in the lowest of the orientations that fit it best. The polar phase has the film's named orientation, and is listed again in its own lowest one, which is the fair match for its rivals. Lattices are in the first one's axes. The orientations that are tried follow the pure phase's shape and symmetry, so with dopants or vacancies an untried one can lie lower. The other methods keep the main one's orientations, which needn't be their lowest, as the functionals differ in how far they favour a denser one. A phase that wasn't found may last in an orientation that fits less well. Two cells' levels are lined up by the mean electrostatic potential at their O atoms. There is no vibrational, surface or interface energy.", "known_errors": ["The checks against measurements give mean differences, for r²SCAN+rVV10 unless another method is named. Our marks were set beforehand. A value's is in brackets, and changes between compositions or stresses have to be within 50% of their size, with 80% going the right way.", "The polar phase's lattice constants, against measured ones of HfO2 with Ce, Y or Zr and of ZrO2: 0.6% off on 16 values (mark 1%). This met our marks.", "The HSE06 gap, against a film of Hf0.5Zr0.5O2: 6% too high on 1 value (mark 10%). This met our marks.", "The tetragonal phase's energy over the monoclinic's at 0 K, against the heats of that change in hot HfO2 and ZrO2: 28% too high on 2 values (mark 30%); the change is 98% off. This missed our marks.", "Whether the dopants with which one lab found a high remanent polarisation (Y, La, Sr, Ba, Nd, Sm and Er) favour polar over monoclinic HfO2, at 6.25%, more than those with a low one (Al, Ga, In, Mg, Co and Ni): 42 of 42 pairs go the right way. This met our marks. The order within either group wasn't tested.", "Which way HfO2's phases move with more Y, Sr, Ba, Mg or Ce, against experiment: 5 of 6 go the right way. This met our marks. The wrong one is Mg's.", "Other dopants weren't checked, nor the effects of vacancies or strain.", "VASP's r²SCAN+rVV10 differs by 6% on 23 energies (of 36 meV per formula unit on average).", "In undoped crystals, on 33 energies (of 47 meV per formula unit on average), the differences from the RPA are 6% for r²SCAN+rVV10, 33% for r²SCAN, 13% for PBEsol, 35% for LDA and 50% for HSE06.", "A doped cell's stress-free phases are searched twice, the second time harder. So a lower form may remain.", "Another quasi-random arrangement of the dopants changed 84 energies between phases by 24% on average, and 28 meV per formula unit at most."], "doubts": ["Some of these results are doubtful; see the notes after them."], "energy_over_the_polar_phase_meV_per_formula_unit": {"monoclinic (P2₁/c)": {"r²SCAN+rVV10": 41.1, "r²SCAN": 20.9, "PBEsol": 32.2, "LDA": 53.0, "HSE06": 7.1, "methods_agree_on_the_sign": "yes"}, "antipolar orthorhombic (Pbca)": {"r²SCAN+rVV10": -15.9, "r²SCAN": -12.9, "PBEsol": -13.5, "LDA": -14.9, "HSE06": -11.1, "methods_agree_on_the_sign": "yes"}, "tetragonal (P4₂/nmc)": {"r²SCAN+rVV10": 54.9, "r²SCAN": 56.7, "PBEsol": 51.2, "LDA": 45.9, "HSE06": 51.1, "methods_agree_on_the_sign": "yes"}, "best-oriented polar": {"r²SCAN+rVV10": 0.0, "r²SCAN": 0.0, "PBEsol": 0.0, "LDA": 0.0, "HSE06": 0.0, "methods_agree_on_the_sign": "too close to tell"}}, "lowest_of_these": {"r²SCAN+rVV10": "antipolar", "r²SCAN": "antipolar", "PBEsol": "antipolar", "LDA": "antipolar", "HSE06": "antipolar"}, "changes": {"from": "HfO2 with N on 3.12% of the anion sites and compensating vacancies on 1.56% of the O sites, stress-free", "the monoclinic (P2₁/c) phase's energy over that of the polar phase in the film's named orientation, in meV per formula unit": {"r²SCAN+rVV10": 94.1, "r²SCAN": 90.8, "PBEsol": 99.5, "LDA": 109.6, "HSE06": 85.6, "methods_agree_on_the_sign": "yes"}, "the antipolar orthorhombic (Pbca) phase's energy over that of the polar phase in the film's named orientation, in meV per formula unit": {"r²SCAN+rVV10": 0.2, "r²SCAN": 0.1, "PBEsol": 0.0, "LDA": 0.0, "HSE06": -0.4, "methods_agree_on_the_sign": "too close to tell"}, "the tetragonal (P4₂/nmc) phase's energy over that of the polar phase in the film's named orientation, in meV per formula unit": {"r²SCAN+rVV10": -2.7, "r²SCAN": -2.8, "PBEsol": -3.2, "LDA": -2.5, "HSE06": -4.1, "methods_agree_on_the_sign": "yes", "note": "In the other case the tetragonal cell has lost many of its eighth bonds."}, "the polar phase's gap, in eV": {"r²SCAN+rVV10": -0.01, "r²SCAN": -0.01, "PBEsol": -0.01, "LDA": -0.01, "HSE06": -0.01, "methods_agree_on_the_sign": "too close to tell"}, "the polar phase's last filled and first empty levels, in eV": {"HSE06": [0.0, 0.0]}}, "phases": {"polar orthorhombic (Pca2₁)": {"search": "PET-MAD relaxed 17 starts, of which 17 kept this phase, and r²SCAN+rVV10 refined 1.", "r²SCAN+rVV10": {"a_b_c_A": [5.237, 5.02, 5.061], "angles_deg": [90.0, 89.9, 89.9], "volume_per_cation_site_A3": 33.26, "by_element": {"Hf": {"coordination": 6.7, "bond_A": 2.132, "bader_charge_e": 2.71}, "O": {"coordination": 3.4, "bond_A": 2.131, "bader_charge_e": -1.37}, "N": {"coordination": 3.8, "bond_A": 2.12, "bader_charge_e": -1.74}}, "mean_anion_shifts_from_fluorite_A": {"tetragonal_along_a": 0.339, "polar_along_c": 0.273, "antipolar_along_c": 0.272}, "mean_stress_in_the_plane_GPa": 0.5, "rms_shift_from_the_pure_phase_A": 0.08}, "r²SCAN": {"a_b_c_A": [5.253, 5.032, 5.075], "angles_deg": [90.0, 89.9, 89.9]}, "PBEsol": {"a_b_c_A": [5.235, 5.019, 5.058], "angles_deg": [90.0, 89.9, 89.9]}, "LDA": {"a_b_c_A": [5.189, 4.979, 5.014], "angles_deg": [90.0, 89.9, 89.9]}, "gap_eV": {"r²SCAN+rVV10": 3.8, "r²SCAN": 3.87, "PBEsol": 3.41, "LDA": 3.38, "HSE06": 4.79}, "lowest_sites_found": [{"what": "N", "bonded_sites": ["Hf", "Hf", "Hf", "Hf"], "nearest_vacancy_A": 4.2}, {"what": "anion vacancy", "bonded_sites": ["Hf", "Hf", "Hf"]}, {"what": "N", "bonded_sites": ["Hf", "Hf", "Hf", "Hf"], "nearest_vacancy_A": 2.5}]}, "monoclinic (P2₁/c)": {"search": "PET-MAD relaxed 18 starts, of which 18 kept this phase, and r²SCAN+rVV10 refined 2.", "r²SCAN+rVV10": {"a_b_c_A": [5.056, 5.161, 5.378], "angles_deg": [85.1, 88.4, 90.4], "volume_per_cation_site_A3": 34.94, "by_element": {"Hf": {"coordination": 6.2, "bond_A": 2.116, "bader_charge_e": 2.72}, "N": {"coordination": 3.7, "bond_A": 2.132, "bader_charge_e": -1.76}, "O": {"coordination": 3.2, "bond_A": 2.118, "bader_charge_e": -1.37}}, "mean_stress_in_the_plane_GPa": 3.1}, "r²SCAN": {"a_b_c_A": [5.066, 5.174, 5.399], "angles_deg": [85.1, 88.4, 90.4]}, "PBEsol": {"a_b_c_A": [5.057, 5.16, 5.377], "angles_deg": [85.1, 88.3, 90.3]}, "LDA": {"a_b_c_A": [5.018, 5.12, 5.323], "angles_deg": [85.2, 88.3, 90.2]}, "gap_eV": {"r²SCAN+rVV10": 3.85, "r²SCAN": 3.9, "PBEsol": 3.43, "LDA": 3.4, "HSE06": 4.86}, "last_filled_and_first_empty_levels'_shifts_from_the_polar_phase_eV": {"HSE06": [0.09, 0.16]}, "lowest_sites_found": [{"what": "N", "bonded_sites": ["Hf", "Hf", "Hf", "Hf"], "nearest_vacancy_A": 4.0}, {"what": "N", "bonded_sites": ["Hf", "Hf", "Hf", "Hf"], "nearest_vacancy_A": 2.6}, {"what": "anion vacancy", "bonded_sites": ["Hf", "Hf", "Hf"]}]}, "antipolar orthorhombic (Pbca)": {"search": "PET-MAD relaxed 21 starts, of which 21 kept this phase, and r²SCAN+rVV10 refined 2.", "r²SCAN+rVV10": {"a_b_c_A": [5.219, 5.0, 5.074], "angles_deg": [90.1, 90.0, 90.3], "volume_per_cation_site_A3": 33.1, "by_element": {"Hf": {"coordination": 6.8, "bond_A": 2.134, "bader_charge_e": 2.71}, "O": {"coordination": 3.4, "bond_A": 2.133, "bader_charge_e": -1.37}, "N": {"coordination": 3.8, "bond_A": 2.116, "bader_charge_e": -1.73}}, "mean_stress_in_the_plane_GPa": 0.8}, "r²SCAN": {"a_b_c_A": [5.23, 5.014, 5.089], "angles_deg": [90.1, 90.0, 90.3]}, "PBEsol": {"a_b_c_A": [5.216, 4.999, 5.072], "angles_deg": [90.1, 90.0, 90.3]}, "LDA": {"a_b_c_A": [5.174, 4.958, 5.028], "angles_deg": [90.1, 89.9, 90.3]}, "gap_eV": {"r²SCAN+rVV10": 3.75, "r²SCAN": 3.84, "PBEsol": 3.36, "LDA": 3.31, "HSE06": 4.74}, "last_filled_and_first_empty_levels'_shifts_from_the_polar_phase_eV": {"HSE06": [0.04, -0.01]}, "lowest_sites_found": [{"what": "N", "bonded_sites": ["Hf", "Hf", "Hf", "Hf"], "nearest_vacancy_A": 4.1}, {"what": "N", "bonded_sites": ["Hf", "Hf", "Hf", "Hf"], "nearest_vacancy_A": 2.5}, {"what": "anion vacancy", "bonded_sites": ["Hf", "Hf", "Hf"]}]}, "tetragonal (P4₂/nmc)": {"search": "PET-MAD relaxed 19 starts, of which 19 kept this phase, and r²SCAN+rVV10 refined 2.", "r²SCAN+rVV10": {"a_b_c_A": [5.151, 5.087, 5.071], "angles_deg": [89.1, 90.8, 90.1], "volume_per_cation_site_A3": 33.22, "by_element": {"Hf": {"coordination": 6.6, "bond_A": 2.138, "bader_charge_e": 2.72}, "O": {"coordination": 3.4, "bond_A": 2.139, "bader_charge_e": -1.37}, "N": {"coordination": 3.9, "bond_A": 2.144, "bader_charge_e": -1.79}}, "mean_stress_in_the_plane_GPa": 1.9, "rms_shift_from_the_pure_phase_A": 0.23, "share_of_Hf_and_Zr_with_eight_bonds_of_those_that_vacancies_allow": 0.61}, "r²SCAN": {"a_b_c_A": [5.171, 5.103, 5.083], "angles_deg": [89.1, 90.7, 90.0]}, "PBEsol": {"a_b_c_A": [5.143, 5.091, 5.071], "angles_deg": [89.1, 90.8, 90.1]}, "LDA": {"a_b_c_A": [5.089, 5.047, 5.031], "angles_deg": [89.1, 90.9, 90.3]}, "gap_eV": {"r²SCAN+rVV10": 4.44, "r²SCAN": 4.46, "PBEsol": 3.94, "LDA": 3.91, "HSE06": 5.45}, "last_filled_and_first_empty_levels'_shifts_from_the_polar_phase_eV": {"HSE06": [0.1, 0.76]}, "lowest_sites_found": [{"what": "N", "bonded_sites": ["Hf", "Hf", "Hf", "Hf"], "nearest_vacancy_A": 5.1}, {"what": "anion vacancy", "bonded_sites": ["Hf", "Hf", "Hf", "Hf"]}, {"what": "N", "bonded_sites": ["Hf", "Hf", "Hf", "Hf"], "nearest_vacancy_A": 2.6}]}, "non-polar orthorhombic (Pbcn)": {"search": "PET-MAD relaxed 2 starts, of which 0 kept this phase, and r²SCAN+rVV10 refined 1.", "not_found": "In r²SCAN+rVV10 it relaxed to a structure nearer to the monoclinic phase. It ended 0.17 Å rms from the pure monoclinic phase, with 0 atoms over 0.7 Å from its sites, and 30% of the way to the Pbcn phase. That end lies at +43.8 meV per formula unit from the polar phase."}, "best-oriented polar": {"search": "PET-MAD relaxed 22 starts, of which 22 kept this phase, and r²SCAN+rVV10 refined 4.", "r²SCAN+rVV10": {"a_b_c_A": [5.237, 5.02, 5.061], "angles_deg": [90.0, 89.9, 89.9], "volume_per_cation_site_A3": 33.26, "by_element": {"Hf": {"coordination": 6.7, "bond_A": 2.132, "bader_charge_e": 2.71}, "O": {"coordination": 3.4, "bond_A": 2.131, "bader_charge_e": -1.37}, "N": {"coordination": 3.8, "bond_A": 2.12, "bader_charge_e": -1.74}}, "mean_stress_in_the_plane_GPa": 0.5}, "r²SCAN": {"a_b_c_A": [5.253, 5.032, 5.075], "angles_deg": [90.0, 89.9, 89.9]}, "PBEsol": {"a_b_c_A": [5.235, 5.019, 5.058], "angles_deg": [90.0, 89.9, 89.9]}, "LDA": {"a_b_c_A": [5.189, 4.979, 5.014], "angles_deg": [90.0, 89.9, 89.9]}, "gap_eV": {"r²SCAN+rVV10": 3.8, "r²SCAN": 3.87, "PBEsol": 3.41, "LDA": 3.38, "HSE06": 4.79}, "last_filled_and_first_empty_levels'_shifts_from_the_polar_phase_eV": {"HSE06": [0.0, 0.0]}}}, "r²SCAN+rVV10_structure_of_the_polar_phase": {"cell_A": [[10.475, 0.0, -0.004], [0.02, 10.04, -0.004], [0.02, 0.0, 10.121]], "fractional_positions": {"Hf": "0.0151 0.0093 0.9988; 0.0165 0.0094 0.5008; 0.9822 0.2402 0.2492; 0.9830 0.2412 0.7497; 0.0170 0.5088 0.9993; 0.0192 0.5092 0.5009; 0.9883 0.7454 0.2517; 0.9825 0.7433 0.7531; 0.2342 0.0080 0.2495; 0.2336 0.0101 0.7504; 0.2684 0.2418 0.9994; 0.2671 0.2388 0.5002; 0.2344 0.5075 0.2479; 0.2327 0.5087 0.7478; 0.2649 0.7430 0.0007; 0.2681 0.7412 0.4967; 0.5162 0.0068 0.9995; 0.5137 0.0072 0.5005; 0.4719 0.2206 0.2636; 0.4847 0.2427 0.7504; 0.5127 0.5202 0.9838; 0.5174 0.5103 0.4991; 0.4876 0.7329 0.2462; 0.4815 0.7445 0.7444; 0.7323 0.0086 0.2502; 0.7331 0.0091 0.7516; 0.7634 0.2420 0.9985; 0.7649 0.2408 0.4987; 0.7498 0.5168 0.2575; 0.7353 0.5097 0.7492; 0.7614 0.7362 0.0078; 0.7669 0.7457 0.5026", "O": "0.1325 0.1482 0.1251; 0.1124 0.1450 0.3748; 0.1332 0.1447 0.6252; 0.1164 0.1465 0.8748; 0.0681 0.4080 0.1788; 0.1830 0.4085 0.4280; 0.0668 0.4095 0.6795; 0.1844 0.4114 0.9302; 0.1342 0.6449 0.1252; 0.1200 0.6439 0.3742; 0.1337 0.6458 0.6245; 0.1156 0.6449 0.8750; 0.0637 0.9127 0.1785; 0.1811 0.9076 0.4297; 0.0648 0.9119 0.6834; 0.1829 0.9119 0.9312; 0.3779 0.0997 0.1212; 0.3838 0.1059 0.6291; 0.3664 0.1067 0.8751; 0.3333 0.3449 0.1772; 0.4324 0.3429 0.4285; 0.3177 0.3407 0.6812; 0.4351 0.3406 0.9310; 0.3797 0.6018 0.1188; 0.3703 0.6021 0.3702; 0.3824 0.6049 0.6219; 0.3650 0.6094 0.8693; 0.3169 0.8360 0.1820; 0.4379 0.8327 0.4350; 0.3149 0.8413 0.6782; 0.4327 0.8396 0.9288; 0.6270 0.1498 0.1274; 0.6194 0.1428 0.3778; 0.6334 0.1461 0.6263; 0.6161 0.1427 0.8760; 0.6763 0.4052 0.4164; 0.5675 0.4114 0.6774; 0.6777 0.4075 0.9260; 0.6225 0.6478 0.3793; 0.6340 0.6450 0.6249; 0.6160 0.6501 0.8695; 0.5673 0.9070 0.1791; 0.6848 0.9125 0.4319; 0.5663 0.9122 0.6838; 0.6848 0.9093 0.9344; 0.8799 0.1056 0.1245; 0.8658 0.1066 0.3744; 0.8825 0.1064 0.6244; 0.8664 0.1062 0.8744; 0.8073 0.3424 0.1765; 0.9290 0.3453 0.4252; 0.8168 0.3418 0.6766; 0.9313 0.3408 0.9293; 0.8911 0.6080 0.1290; 0.8728 0.6107 0.3804; 0.8844 0.6057 0.6280; 0.8639 0.6045 0.8794; 0.8137 0.8360 0.1864; 0.9343 0.8421 0.4320; 0.8158 0.8407 0.6825; 0.9321 0.8390 0.9339", "N": "0.3665 0.1001 0.3762; 0.6283 0.6126 0.1281"}}, "notes_on_the_results": {"doubts": ["The cell that is listed as the monoclinic phase is strongly distorted, and lies 27% of the way to the tetragonal phase.", "The cell that is listed as tetragonal is so only on average. It has distorted with the cell's own period, and only 61% of the Hf and Zr that could have eight bonds keep them. An undistorted tetragonal phase would lie higher."]}, "run_times": ["one phase's search with PET-MAD, and its r²SCAN+rVV10 relaxations in our DFT code, 10 runs (95 atoms): 716 to 4,534 s each on 8 vCPUs (AMD EPYC, Intel Xeon).", "tighter r²SCAN+rVV10 relaxations of the phases in our DFT code, 6 runs (95 atoms): 67 to 257 s each on 8 vCPUs (AMD EPYC 9755, Intel Xeon).", "one phase's r²SCAN+rVV10 relaxations in our DFT code as a clamped film, with starts and steps from PET-MAD, 6 runs (95 atoms): 160 to 534 s each on 8 vCPUs (AMD EPYC, AMD EPYC 9755).", "r²SCAN+rVV10 single points in our DFT code, with a search for lower electronic states and Bader charges (95 atoms): 2,652 s on 8 vCPUs (AMD EPYC 9755).", "the phases, bands and saddle relaxed again in r²SCAN, in our DFT code, with steps from PET-MAD (95 atoms): 2,602 s on 8 vCPUs (AMD EPYC 9755).", "tighter r²SCAN relaxations of the phases in our DFT code (95 atoms): 455 s on 8 vCPUs (AMD EPYC 9755).", "r²SCAN single points in our DFT code, with a search for lower electronic states (95 atoms): 1,109 s on 8 vCPUs (AMD EPYC 9755).", "the phases, bands and saddle relaxed again in PBEsol, in our DFT code, with steps from PET-MAD (95 atoms): 1,777 s on 8 vCPUs (AMD EPYC 9755).", "tighter PBEsol relaxations of the phases in our DFT code (95 atoms): 325 s on 8 vCPUs (AMD EPYC 9755).", "PBEsol single points in our DFT code, with a search for lower electronic states (95 atoms): 294 s on 8 vCPUs (AMD EPYC 9755).", "the phases, bands and saddle relaxed again in LDA, in our DFT code, with steps from PET-MAD (95 atoms): 2,848 s on 8 vCPUs (AMD EPYC 9755).", "tighter LDA relaxations of the phases in our DFT code (95 atoms): 256 s on 8 vCPUs (AMD EPYC 9755).", "LDA single points in our DFT code, with a search for lower electronic states (95 atoms): 285 s on 8 vCPUs (AMD EPYC 9755).", "HSE06 single points in our DFT code, with a search for lower electronic states (95 atoms): 78 s on one H100.", "r²SCAN+rVV10 single points in our DFT code, with a search for lower electronic states (95 atoms): 326 s on 8 vCPUs (AMD EPYC 9755)."]}